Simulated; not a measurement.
{"formula": "SrAt2·2H2O", "space_group": "C2/c", "property": "effective masses", "method": {"name": "r²SCAN without spin–orbit coupling or phonons, as the bare bands' conductivity masses, averaged over each edge's carriers at 300 K", "program": "The DFT code and BoltzTraP2 26.3.1", "known_error": "Without spin–orbit coupling, masses in compounds of Tl, Pb, Bi, Po or At can be far off, and in our tests on two lead chalcogenides were about four times the measured ones or more."}, "notes": ["A carrier's mass is the harmonic mean over directions.", "The distance to the next band is the least at one k-point, among the states within 0.1 eV of the edge.", "Spin–orbit coupling on its heavy atoms can change the masses markedly.", "Coordinates of k are in the reciprocal axes of the conventional cell.", "The remaining notes are on the crystal's structure and ground state.", "Nearly all the compounds of At from which the hull is built are copies of like elements' compounds, so a missing competing phase is likelier than usual.", "Spin–orbit coupling, left out unless a result names it, is strong in At. In our r²SCAN tests it raised four astatides' formation energies by 0.2 eV per At atom, lowered KAtF₄'s by as much, and narrowed the astatides' gaps by up to 0.9 eV.", "The gap in r²SCAN is typically 20 to 30% too narrow, by our tests.", "With spin–orbit coupling a gap in r²SCAN is usually too narrow, so it needn't be nearer the real one than the gap without."], "values": {"electron_mass_mₑ": 0.23, "electron_masses_by_direction_mₑ": {"at 3° from c": 0.22, "along b": 0.23, "at 3° from the normal to the bc plane": 0.24}, "electron_density_of_states_mass_mₑ": 0.23, "effective_density_of_conduction_states_at_300_K_per_cm3": 2.7e+18, "conduction_bottom_at": "Γ", "distance_to_the_next_conduction_band_eV": 1.52, "hole_mass_mₑ": 0.72, "hole_masses_by_direction_mₑ": {"along c": 0.28, "along b": 1.9, "normal to the bc plane": 11}, "hole_density_of_states_mass_mₑ": 1.8, "effective_density_of_valence_states_at_300_K_per_cm3": 6e+19, "valence_top_at": "zone-boundary point k = (1, 0, 0)", "distance_to_the_next_valence_band_eV": 0.39}, "structure": {"cell": {"a": 11.154, "b": 7.576, "c": 8.418, "beta": 110.93}, "sites": [["Sr", "4e", 0, 0.0906, 0.25], ["O", "8f", 0.0078, 0.1971, 0.947], ["H", "8f", 0.0652, 0.2739, 0.6124], ["H", "8f", 0.0824, 0.2717, 0.9602], ["At", "8f", 0.2039, 0.4763, 0.3411]], "relaxed_in": "r²SCAN", "starting_structure": "a guess, made by putting other elements into a known structure and scaling its cell"}, "ground_state": {"method": "r²SCAN", "program": "dft", "energy_above_hull_meV_per_atom": 0, "magnetic_order": "none"}, "run_times": {"this_property": ["r²SCAN single point with band energies, 6 runs (18 atoms, 30 k-points): from 11 s (bands at 55 k-points) to 88 s (bands at 320 k-points) on 16 vCPUs (Intel Xeon), summing to 4.3 min.", "BoltzTraP2, band interpolation and Boltzmann transport (18 atoms, 3 bands, 623 irreducible k-points): 29 s on 4 vCPUs (AMD EPYC).", "Together these used 70 vCPU-minutes."]}}